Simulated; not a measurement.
{"formula": "Bi6NpO12", "space_group": "R-3", "property": "magnetic ground state among collinear orders", "method": {"name": "r²SCAN", "program": "dft", "known_error": "On compounds of Ce, Yb and the actinides in our tests, it told rightly whether a magnet has a net moment or is an antiferromagnet in 29 of 41, and gave moments to 30 of 43 that have no magnetic order."}, "notes": ["The moments are spins alone, and a site's is that within a sphere whose radius is about 0.4 of its atom's shortest bond.", "A label such as O1 counts that element's sites, in the structure's order.", "The values with spin–orbit coupling rest on a further run, with no atom moved and the spins started along c. All the others leave it out. A small change in an actinide's spin doesn't show that the coupling matters little.", "A partly filled 5f shell has several states in r²SCAN, and a calculation can end in one that is up to 0.1 eV per atom above the lowest, with another gap and another ranking of the magnetic orders.", "The moments on neptunium are the spins alone, without the orbital moment, which opposes the spin and is usually as large or larger. The real moments on neptunium, and their order, may be quite different, or they may vanish.", "r²SCAN puts the filled 5f levels of neptunium too high and the empty ones too low, so the real gap may be much wider than r²SCAN's, as it was by 1.5 to 2 eV in our tests of three dioxides.", "With spin–orbit coupling a gap in r²SCAN is usually too narrow, so it needn't be nearer the real one than the gap without."], "caution": "Some of these results are doubtful; see the notes after them.", "values": {"magnetic_order": "ferromagnetic", "kind_of_order_is_decided_in_this_method": false, "net_moment_μB_per_formula_unit": 1.0, "magnetisation_T": 0.038, "site_moments_μB": {"Np": 1.03, "O1": -0.04}, "with_spin_orbit": {"sizes_of_spin_moments_μB": {"Np": 0.96}, "net_spin_moment_μB_per_formula_unit": 0.95}, "without_it_on_the_same_k_points": {"sizes_of_spin_moments_μB": {"Np": 1.03}, "net_spin_moment_μB_per_formula_unit": 1.0}, "list_of_orders": [{"order": "parallel spins", "energy_meV_per_magnetic_atom": 0}, {"order": "spins opposed in 1/3 of the Np–Np pairs at 6.89 Å", "energy_meV_per_magnetic_atom": 0.0}, {"order": "spins opposed in 2/3 of the Np–Np pairs at 6.89 Å", "energy_meV_per_magnetic_atom": 0.1}, {"order": "spins opposed in all of the Np–Np pairs at 6.89 Å", "energy_meV_per_magnetic_atom": 0.1}]}, "structure": {"cell": {"a": 10.58, "c": 9.567}, "sites": [["Bi", "18f", 0.0444, 0.2346, 0.6563], ["Np", "3a", 0, 0, 0], ["O", "18f", 0.0389, 0.1771, 0.8779], ["O", "18f", 0.0376, 0.1961, 0.385]], "relaxed_in": "r²SCAN", "starting_structure": "a calculated one from the Alexandria database"}, "ground_state": {"method": "r²SCAN", "program": "dft", "energy_above_hull_meV_per_atom": 0}, "notes_on_the_results": {"notes": ["By their coarse meshes of k-points, the list's energies can be several meV off.", "The lowest orders that were compared lie within 1 meV per magnetic atom of each other, so in this method the crystal would order only below about 10 K, if at all, unless other pairs of spins couple more strongly.", "The magnetic order is undecided, since the lowest states are too close to rank with confidence. One of them has opposed spins and no net moment, and the values are for another.", "This is the lowest state found from five collinear starts. The list's distances and energies, per Np, are from rougher runs with fewer k-points, on the structure relaxed from parallel spins. With the full k-points, and relaxed only where that promised a gain, the best other state lies within 0.1 meV per Np of it. The list leaves out the state without moments, which lies at +663."]}}